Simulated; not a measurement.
{"material": "amorphous SiO₂/largely crystalline HfO₂ with an oxide layer of 75% Cs and 25% Pb", "family": "dipole layers between amorphous silica and largely crystalline hafnia", "design": {"dopant": "Cs", "codopant": "Pb", "share": 25}, "added_cations_1e14_per_cm2": {"Cs": 5.44, "Pb": 1.81}, "method": "Learned potentials made this structure. NEP89 quenched the two films, and PET-MAD relaxed them, and then, with every mass set to 25 u, melted the middle of the stack at 5000 K, held it at 3200 K for 4.5 ps, cooled it to 1400 K in 9 ps and then to 100 K, and relaxed it. r²SCAN at 500 eV (PAW, Γ point, dipole correction) then relaxed it for up to 12 steps, towards 0.12 eV/Å. Atoms tagged 0 stayed where the potentials put them, and those tagged 2 moved as one body. The undoped stacks' and crystalline oxides' values were calculated beforehand in the DFT code, with the same PAW files. A threshold shift is the vacuum step of a blank, which is the same stack with a layer of HfO₂, less this stack's.", "check_against_measurements": "This method missed its check: for six elements, differences between mean shifts were 0.32 V off, where 0.25 was allowed and predicting no change gives 0.44. That supports a large change's direction, and not its size. The other quantities are unchecked. No measured shift was compared for Cs. No measured shift was compared for Pb.", "limits": "There is no silicon channel, gate metal or fixed charge, and the layer was put at the interface by hand. The potentials have no explicit long-range electrostatics. PET-MAD's energies favour large dipoles more than r²SCAN's do, so it probably exaggerates differences between layers. The slab's free faces can set its gap. The melt's height is fixed by an assumed volume for each oxide, which the added thickness mostly repeats.", "note": "This is one small glass. Its step scatters from glass to glass by 0.6 to 1.2 V, depending on the layer, so only the mean of many is a prediction. A state's shares are as the DFT code divides it among the atoms, and another division would give other shares.", "zero_of_the_shifts": "The blank only adds HfO₂ to HfO₂, which should shift nothing, yet its vacuum step lies 0.26 ± 0.05 V from that of the stack with no layer, for an unknown cause. So the zero of these shifts is unsure by about that much, and those from the blank were mostly more negative than the measured ones.", "threshold_shift_of_all_cells_V": {"mean": -2.036, "standard_error": 0.105, "cells": 127, "mean_from_the_stack_with_no_layer": -1.767}, "r2SCAN": {"vacuum_step_hafnia_less_silica_eV": 0.873, "slab_gap_eV": 3.149, "highest_filled_state_shares": {"Si": 0.01, "O": 0.73, "Hf": 0.03, "Cs": 0.01, "Pb": 0.21}, "lowest_empty_state_shares": {"Si": 0.14, "O": 0.6, "Hf": 0.05, "Cs": 0.2, "Pb": 0.02}, "threshold_shift_V": -2.478, "largest_force_left_eV_per_angstrom": 0.778, "dopants": {"Cs": {"effective_coordination_number": 5.21, "oxygen_bond_angstrom": 3.041, "share_of_its_oxygens_on_Si": 0.69, "share_of_its_oxygens_on_Hf": 0.38}, "Pb": {"effective_coordination_number": 3.76, "oxygen_bond_angstrom": 2.339, "share_of_its_oxygens_on_Si": 0.57, "share_of_its_oxygens_on_Hf": 0.43}}, "Si_O_Si_bridges": 44, "oxygens_on_one_Si": 8, "O_O_bonds": 0}, "structure_from_the_learned_potentials": {"cell_angstrom": [10.5, 10.5, 31.0], "elements": "Si Si O O Si O O Si O Si Si Si O O O O Si Si O O O O Si O O O O O Si O Si O O O O O Si O Si O Si O O O O O O O O O Si O Si Si Si Si O Si O O O O O Si Si O O O O O O Si O Hf O Hf O O O O O O O O O Hf O Hf Hf O O O O O O Hf Hf O Hf Hf O O O O O O Hf Hf O Hf Hf Hf O O Hf O Hf O O Hf O Hf O O Hf Hf O Hf O O O O O O Hf O O O O Hf O Hf O O Cs Cs O Cs O Pb Pb Cs O Cs Cs O O", "tags": "0110000100011010001011010101101001010110101110000001011100011110110101012221211111212112122112121111211222211121222122222222121122211122112211111111111111111", "positions_angstrom": [[4.136, 7.156, 6.656], [7.086, 10.012, 12.342], [7.612, 3.74, 11.631], [8.192, 3.64, 8.974], [0.783, 10.255, 6.308], [3.46, 0.611, 9.34], [5.888, 6.121, 8.874], [2.137, 6.126, 11.616], [10.328, 5.417, 8.252], [1.398, 2.364, 6.801], [1.23, 7.497, 6.227], [6.143, 7.239, 11.83], [8.325, 9.553, 11.329], [1.045, 3.868, 6.377], [2.431, 2.845, 10.192], [9.166, 0.664, 9.173], [3.33, 0.616, 7.732], [4.938, 7.411, 9.271], [4.818, 7.329, 10.888], [4.761, 0.127, 7.193], [0.426, 0.601, 18.061], [6.266, 5.868, 12.726], [5.347, 4.935, 7.852], [3.31, 0.938, 11.871], [4.253, 4.158, 8.761], [6.299, 8.592, 12.72], [7.31, 9.97, 7.409], [1.324, 6.56, 10.241], [8.778, 8.057, 10.893], [4.71, 5.647, 6.536], [8.745, 3.815, 10.458], [0.608, 2.029, 8.182], [0.932, 1.259, 5.672], [1.024, 0.698, 10.465], [3.703, 7.352, 8.214], [3.292, 5.038, 11.174], [5.804, 9.42, 7.477], [4.861, 2.884, 11.071], [7.386, 4.662, 12.979], [8.168, 1.87, 7.027], [10.427, 1.555, 9.585], [9.794, 10.191, 6.904], [7.71, 0.239, 13.618], [5.992, 0.498, 11.611], [0.913, 5.295, 12.48], [0.265, 6.257, 5.783], [1.03, 7.616, 7.856], [5.348, 8.243, 6.409], [2.071, 10.156, 7.326], [5.714, 8.797, 8.981], [7.937, 3.423, 7.4], [9.909, 2.688, 10.629], [8.584, 0.428, 7.651], [2.547, 1.257, 10.478], [3.758, 3.791, 10.265], [9.923, 5.837, 12.184], [6.418, 3.913, 7.224], [10.377, 4.962, 6.69], [2.784, 7.264, 5.799], [2.66, 7.192, 12.623], [9.76, 7.461, 12.094], [9.45, 5.251, 10.739], [7.08, 5.709, 19.819], [0.256, 6.779, 9.021], [4.852, 1.573, 12.073], [7.439, 7.16, 10.862], [2.973, 2.084, 7.103], [9.576, 7.81, 9.517], [0.846, 8.879, 5.456], [8.885, 5.299, 13.31], [8.918, 4.305, 6.446], [1.209, 2.042, 17.921], [3.508, 0.324, 25.479], [10.128, 7.322, 24.016], [5.994, 2.072, 23.716], [8.459, 5.578, 21.398], [5.992, 5.571, 23.723], [4.603, 7.332, 21.928], [0.333, 3.428, 18.014], [9.871, 3.942, 21.842], [6.984, 3.858, 14.277], [9.799, 5.644, 19.84], [0.743, 9.07, 23.724], [2.098, 7.319, 21.729], [0.74, 5.573, 23.729], [0.644, 7.309, 20.328], [4.519, 2.128, 19.79], [2.215, 2.073, 25.108], [5.884, 0.302, 20.05], [8.756, 3.821, 25.484], [8.717, 2.077, 23.52], [7.331, 7.327, 21.775], [9.864, 0.204, 21.871], [3.47, 2.079, 23.524], [7.352, 0.283, 21.599], [10.128, 3.822, 24.013], [3.241, 2.091, 21.336], [4.575, 5.682, 19.934], [0.53, 3.908, 20.081], [8.398, 2.076, 21.413], [5.993, 9.071, 23.72], [9.8, 9.006, 19.869], [2.062, 3.759, 21.472], [3.468, 9.07, 23.527], [3.506, 3.821, 25.482], [8.714, 5.571, 23.528], [2.214, 5.571, 25.112], [3.203, 9.09, 21.399], [4.536, 8.953, 19.913], [8.442, 9.074, 21.41], [2.214, 9.07, 25.111], [0.526, 0.243, 20.136], [8.757, 0.324, 25.474], [8.755, 7.322, 25.486], [7.463, 9.07, 25.108], [9.875, 7.311, 21.892], [10.131, 0.322, 24.007], [6.315, 3.82, 25.534], [3.465, 5.571, 23.526], [7.465, 2.073, 25.104], [3.505, 7.321, 25.481], [4.881, 0.322, 24.01], [6.318, 0.324, 25.534], [1.065, 3.82, 25.54], [3.203, 5.539, 21.376], [7.463, 5.57, 25.111], [1.779, 5.655, 19.826], [5.896, 3.902, 20.027], [1.068, 0.323, 25.534], [1.065, 7.324, 25.544], [6.315, 7.322, 25.536], [9.896, 2.057, 20.118], [4.596, 0.343, 21.79], [1.787, 8.979, 19.824], [4.877, 3.821, 24.008], [8.717, 9.068, 23.526], [4.587, 3.81, 21.816], [2.079, 0.382, 21.483], [0.743, 2.074, 23.72], [4.878, 7.32, 24.01], [7.046, 2.054, 19.877], [5.875, 7.323, 20.36], [7.351, 3.871, 21.562], [2.155, 2.022, 16.633], [3.241, 9.222, 17.379], [0.399, 2.814, 14.456], [1.894, 2.078, 19.482], [8.371, 9.929, 17.342], [5.896, 3.869, 18.041], [4.637, 2.182, 17.43], [6.664, 1.738, 14.915], [1.303, 9.483, 13.087], [5.69, 0.313, 18.045], [4.046, 4.997, 14.54], [8.368, 4.903, 17.238], [4.94, 1.951, 13.617], [7.046, 8.985, 19.828]]}, "structure_after_r2SCAN": {"cell_angstrom": [10.5, 10.5, 31.0], "elements": "Si Si O O Si O O Si O Si Si Si O O O O Si Si O O O O Si O O O O O Si O Si O O O O O Si O Si O Si O O O O O O O O O Si O Si Si Si Si O Si O O O O O Si Si O O O O O O Si O Hf O Hf O O O O O O O O O Hf O Hf Hf O O O O O O Hf Hf O Hf Hf O O O O O O Hf Hf O Hf Hf Hf O O Hf O Hf O O Hf O Hf O O Hf Hf O Hf O O O O O O Hf O O O O Hf O Hf O O Cs Cs O Cs O Pb Pb Cs O Cs Cs O O", "tags": "0110000100011010001011010101101001010110101110000001011100011110110101012221211111212112122112121111211222211121222122222222121122211122112211111111111111111", "positions_angstrom": [[4.136, 7.156, 6.656], [7.069, 10.021, 12.339], [7.575, 3.717, 11.577], [8.192, 3.64, 8.974], [0.783, 10.255, 6.308], [3.46, 0.611, 9.34], [5.888, 6.121, 8.874], [2.091, 6.107, 11.644], [10.328, 5.417, 8.252], [1.398, 2.364, 6.801], [1.23, 7.497, 6.227], [6.1, 7.229, 11.834], [8.28, 9.535, 11.291], [1.045, 3.868, 6.377], [2.424, 2.836, 10.179], [9.166, 0.664, 9.173], [3.33, 0.616, 7.732], [4.938, 7.411, 9.271], [4.783, 7.332, 10.879], [4.761, 0.127, 7.193], [-0.934, -0.908, 16.873], [6.193, 5.849, 12.712], [5.347, 4.935, 7.852], [3.29, 0.93, 11.872], [4.253, 4.158, 8.761], [6.288, 8.579, 12.724], [7.31, 9.97, 7.409], [1.306, 6.547, 10.246], [8.73, 8.033, 10.888], [4.71, 5.647, 6.536], [8.733, 3.815, 10.45], [0.608, 2.029, 8.182], [0.932, 1.259, 5.672], [1.019, 0.704, 10.456], [3.703, 7.352, 8.214], [3.246, 5.022, 11.182], [5.804, 9.42, 7.477], [4.831, 2.881, 11.119], [7.28, 4.611, 12.921], [8.168, 1.87, 7.027], [10.426, 1.555, 9.581], [9.794, 10.191, 6.904], [7.669, 0.239, 13.61], [5.966, 0.479, 11.574], [0.847, 5.289, 12.506], [0.265, 6.257, 5.783], [1.03, 7.616, 7.856], [5.348, 8.243, 6.409], [2.071, 10.156, 7.326], [5.714, 8.797, 8.981], [7.937, 3.423, 7.4], [9.896, 2.684, 10.621], [8.584, 0.428, 7.651], [2.548, 1.253, 10.483], [3.748, 3.787, 10.28], [9.856, 5.818, 12.201], [6.418, 3.913, 7.224], [10.377, 4.962, 6.69], [2.784, 7.264, 5.799], [2.615, 7.167, 12.651], [9.687, 7.438, 12.107], [9.433, 5.24, 10.739], [5.74, 4.247, 18.615], [0.256, 6.779, 9.021], [4.837, 1.535, 12.106], [7.392, 7.134, 10.853], [2.973, 2.084, 7.103], [9.56, 7.791, 9.522], [0.846, 8.879, 5.456], [8.776, 5.273, 13.289], [8.918, 4.305, 6.446], [-0.123, 0.511, 16.728], [2.117, -1.177, 24.243], [8.737, 5.82, 22.78], [4.603, 0.571, 22.48], [7.083, 4.072, 20.201], [4.601, 4.07, 22.487], [3.219, 5.809, 20.682], [-0.957, 1.935, 16.769], [8.476, 2.411, 20.619], [6.862, 3.754, 14.159], [8.475, 4.141, 18.697], [-0.648, 7.569, 22.488], [0.74, 5.819, 20.536], [-0.65, 4.072, 22.493], [-0.682, 5.806, 19.159], [3.195, 0.721, 18.508], [0.824, 0.572, 23.872], [4.521, -1.212, 18.778], [7.366, 2.32, 24.248], [7.326, 0.576, 22.284], [5.946, 5.846, 20.561], [8.473, -1.302, 20.62], [2.079, 0.578, 22.288], [5.967, -1.235, 20.326], [8.737, 2.321, 22.777], [1.903, 0.612, 20.077], [3.237, 4.182, 18.634], [-0.833, 2.392, 18.865], [7.036, 0.555, 20.168], [4.602, 7.57, 22.484], [8.446, 7.462, 18.618], [0.691, 2.265, 20.238], [2.078, 7.569, 22.291], [2.115, 2.32, 24.246], [7.324, 4.07, 22.292], [0.823, 4.069, 23.876], [1.837, 7.609, 20.174], [3.179, 7.464, 18.688], [7.074, 7.562, 20.162], [0.823, 7.569, 23.875], [-0.83, -1.278, 18.917], [7.366, -1.177, 24.238], [7.364, 5.821, 24.25], [6.072, 7.569, 23.872], [8.485, 5.82, 20.671], [8.74, -1.179, 22.771], [4.924, 2.319, 24.298], [2.074, 4.07, 22.29], [6.074, 0.572, 23.868], [2.114, 5.82, 24.245], [3.49, -1.179, 22.774], [4.927, -1.177, 24.298], [-0.326, 2.319, 24.304], [1.87, 4.027, 20.123], [6.072, 4.069, 23.875], [0.442, 4.174, 18.582], [4.601, 2.391, 18.722], [-0.323, -1.178, 24.298], [-0.326, 5.823, 24.308], [4.924, 5.821, 24.3], [8.547, 0.557, 18.885], [3.229, -1.126, 20.511], [0.44, 7.476, 18.617], [3.486, 2.32, 22.772], [7.326, 7.567, 22.29], [3.218, 2.332, 20.562], [0.715, -1.11, 20.268], [-0.648, 0.572, 22.484], [3.487, 5.818, 22.774], [5.713, 0.53, 18.584], [4.503, 5.834, 19.146], [5.966, 2.349, 20.285], [0.874, 0.427, 15.485], [1.857, 7.615, 16.154], [-0.49, 2.359, 13.873], [0.546, 0.554, 18.286], [7.016, 8.795, 15.928], [4.78, 2.442, 16.689], [3.307, 0.675, 16.102], [6.562, 1.724, 15.19], [1.204, 9.538, 13.019], [4.268, -1.181, 16.776], [3.602, 4.36, 14.572], [7.26, 5.233, 16.495], [4.913, 1.829, 13.66], [5.693, 7.457, 18.532]]}, "run_times": ["melt and quench of 2 cells with the learned potential PET-MAD, 64 runs (157 atoms): 2,016 to 4,639 s each on 4 vCPUs (AMD EPYC, Intel Xeon).", "r²SCAN relaxation, 127 runs (157 atoms): 111 to 1,214 s each on 16 vCPUs (AMD EPYC, Intel Xeon).", "HSE06 single point, 4 runs (157 atoms): 427 to 659 s each on 16 vCPUs (AMD EPYC)."]}